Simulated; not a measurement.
{"formula": "BaGeTeO6", "space_group": "P312", "property": "Seebeck coefficient against doping and temperature", "of": {"carriers": "holes"}, "method": {"name": "Boltzmann equation at a constant relaxation time, on HSE06's bands with spin–orbit coupling, as our own script fitted them to its levels and r²SCAN's", "program": "The DFT code and BoltzTraP2 26.3.1", "known_error": "In our only tests with gaps over 1 eV in r²SCAN, on three oxides and TiCoSb, whose gaps reach 2.2 eV, it fell short of all 14 measured coefficients, typically by a third."}, "notes": ["BoltzTraP2 interpolated the bands from 95 k-points that symmetry leaves distinct, and misses further points near the edges by about 2 meV.", "Each mass is that of one parabolic band with as many holes and the same conductivity or Seebeck coefficient.", "The values without an axis are for grains of all orientations side by side.", "While one sign of carrier conducts, the coefficient depends on how the relaxation time changes with energy, and not on its length. The second set of values has scattering in proportion to the density of states, which in doped crystals missed measurements by more, nearly always falling short, and sometimes had the wrong sign.", "Doping only moves the Fermi level in the static crystal's bands, which is crude at 10²¹ per cm³. Phonon drag and polarons are left out, and whether the crystal can be so doped or so heated isn't calculated.", "The remaining notes are on the crystal's structure and ground state.", "The gap in r²SCAN is typically 20 to 30% too narrow, by our tests."], "caution": "Some of these results are doubtful; see the notes after them.", "values": {"net_doping_per_cm3": [1e+18, 1e+19, 1e+20, 1e+21], "seebeck_coefficient_microvolt_per_K": {"300 K": [774, 575, 378, 186], "600 K": [835, 637, 439, 241], "900 K": [872, 674, 476, 278]}, "seebeck_coefficient_with_scattering_by_density_of_states_microvolt_per_K": {"300 K": [715, 517, 321, 137], "600 K": [795, 597, 399, 203], "900 K": [844, 645, 447, 250]}, "seebeck_coefficient_by_axis_microvolt_per_K": {"a": {"300 K": [765, 567, 369, 176], "600 K": [828, 630, 432, 234], "900 K": [870, 671, 473, 276]}, "c": {"300 K": [791, 593, 396, 204], "600 K": [848, 649, 451, 252], "900 K": [877, 679, 480, 281]}}, "conductivity_over_relaxation_time_1e18_per_ohm_m_s": {"300 K": [0.008, 0.08, 0.79, 7.5], "600 K": [0.0054, 0.054, 0.54, 5.1], "900 K": [0.0038, 0.038, 0.38, 3.7]}, "conductivity_over_relaxation_time_by_axis_1e18_per_ohm_m_s": {"a": {"300 K": [0.0081, 0.081, 0.8, 7.5], "600 K": [0.0051, 0.051, 0.51, 4.8], "900 K": [0.0036, 0.036, 0.35, 3.4]}, "c": {"300 K": [0.0077, 0.077, 0.77, 7.6], "600 K": [0.0059, 0.059, 0.59, 5.7], "900 K": [0.0044, 0.044, 0.44, 4.2]}}, "fermi_level_below_the_valence_band_top_eV": {"300 K": [-0.17, -0.11, -0.05, 0.02], "600 K": [-0.4, -0.28, -0.16, -0.04], "900 K": [-0.66, -0.48, -0.3, -0.11]}, "conductivity_mass_in_electron_masses": {"300 K": [3.5, 3.5, 3.6, 3.8], "600 K": [5.2, 5.2, 5.3, 5.6], "900 K": [7.3, 7.3, 7.4, 7.7]}, "seebeck_mass_in_electron_masses": {"300 K": [8.8, 8.8, 8.7, 8.5], "600 K": [7.1, 7.1, 7.0, 6.8], "900 K": [6.3, 6.3, 6.3, 6.1]}, "highest_power_factor_over_relaxation_time_1e10_W_per_m_K2_s": {"300 K": 26, "600 K": 29, "900 K": 28}, "doping_at_that_power_factor_per_cm3": {"300 K": 1e+21, "600 K": 1e+21, "900 K": 1e+21}, "seebeck_coefficient_at_that_power_factor_microvolt_per_K": {"300 K": 186, "600 K": 241, "900 K": 278}, "gap_of_these_bands_eV": 5.01}, "structure": {"cell": {"a": 5.11, "c": 5.848}, "sites": [["Ba", "1a", 0, 0, 0], ["Ge", "1d", "1/3", "2/3", 0.5], ["Te", "1f", "2/3", "1/3", 0.5], ["O", "6l", 0.0039, 0.3885, 0.6856]], "relaxed_in": "r²SCAN", "starting_structure": "a calculated one, made by putting other elements into a structure from the Materials Project or the Crystallography Open Database and relaxing it with the learned potential PET-OMat"}, "ground_state": {"method": "r²SCAN", "program": "dft", "energy_above_hull_meV_per_atom": 0, "magnetic_order": "none"}, "notes_on_the_results": {"notes": ["The bands are r²SCAN's, corrected by a fit to HSE06's own levels at 43 k-points. Near the edges the fit misses a point that is left out of it by about 4 meV, on average.", "The bands have a gap of 5.01 eV, against a gap of 3.93 eV in r²SCAN with spin–orbit coupling.", "Within 0.3 eV of their top, the valence bands have maxima at a point near k = (0.14, 0.14, 0.07) (one valley, in one spin–orbit branch), at a point near k = (0.17, 0.11, 0.02) (one valley, in one spin–orbit branch, 0.03 eV lower), at a point near k = (0.14, −0.07, 0.05) (6 valleys, in one spin–orbit branch, 0.13 eV lower), at a point near k = (0.33, 0.33, 0.33) (2 valleys, in one spin–orbit branch, 0.14 eV lower) and further off at other points. Here k is in the reciprocal axes of the conventional cell. Valleys with a barrier of under 15 meV between them count as one. Where the coupling parts the spins, a valley that is named for a point may lie beside it.", "The highest power factor is sought among the dopings of 10¹⁷ to 10²¹ per cm³ that give the coefficient the carriers' own sign, and leave the Fermi level within 0.5 eV of the gap. At 300, 600 and 900 K it is still rising at one of those limits."]}, "run_times": {"this_property": ["r²SCAN+SOC single point with band energies, 2 runs (9 atoms, 81 k-points): 10 s (bands at 55 k-points) and 15 s (bands at 74 k-points) on 16 vCPUs (AMD EPYC).", "r²SCAN+SOC single point with band energies, 3 runs (9 atoms, 81 k-points): from 19 s (bands at 7 k-points) to 29 s (bands at 3 k-points) on 4 vCPUs (Intel Xeon), summing to 71 s.", "Gaussian-process model of a hybrid's correction to the bands, 3 runs: 1 to 2 s each on 4 vCPUs, summing to 4 s.", "HSE06+SOC single point with band energies, 2 runs (9 atoms, 48 k-points, light settings): 69 s (bands at 15 k-points) and 3.1 min (bands at 19 k-points) on 16 vCPUs.", "BoltzTraP2, band interpolation and Boltzmann transport (9 atoms, 20 bands, 95 irreducible k-points): 14 s on 4 vCPUs (Intel Xeon).", "BoltzTraP2, band interpolation and search for valleys (9 atoms, 20 bands, 95 irreducible k-points): 3 s on 4 vCPUs (Intel Xeon).", "Together these used 81 vCPU-minutes."]}}